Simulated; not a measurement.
{"formula": "YPdZn", "space_group": "Pnma", "property": "surface energy and work function", "of": {"face": "(0 0 1)", "termination": "Y, with Pd at 0.60 Å beneath it as cut"}, "method": {"name": "r²SCAN on a slab", "program": "dft", "known_error": "In our r²SCAN tests, work functions were 0.2 eV too low on average and up to 0.7 (37 faces of 16 crystals), and five elements' mean surface energies within 21% of measurement; compounds' are untested."}, "notes": ["The surface stress is rough: in our test on one face of a metal, it went from 0.8 to 1.9 N/m with the mesh and the thickness.", "The cut breaks 20.8 Y–Zn (3.10 to 3.13 Å), 13.9 Y–Pd (2.94 Å), 6.9 Pd–Zn (2.69 Å) and 6.9 Y–Y (3.62 Å) bonds per nm², for the two new faces together.", "The slab is bare and stoichiometric. A learned potential (PET-OMat) chose its cut and starting positions, from which r²SCAN relaxed it. A reconstruction may have been missed, and no other thickness was tried."], "values": {"surface_energy_J_per_m2": 1.49, "work_function_eV": 3.04, "tensile_surface_stress_averaged_over_directions_N_per_m": 0.8, "outer_atoms_move_out_from_slab_middle_A": {"Y": -0.18}}, "structure": {"cell": {"a": 6.974, "b": 4.135, "c": 8.073}, "sites": [["Y", "4c", 0.0439, 0.25, 0.1908], ["Pd", "4c", 0.2552, 0.25, 0.8838], ["Zn", "4c", 0.1392, 0.25, 0.5656]], "relaxed_in": "r²SCAN", "starting_structure": "a calculated one from the Materials Project", "slab": {"atoms": 24, "thickness_A": 16.1, "surface_cell": {"a": 4.13, "b": 6.97, "gamma": 90.0}}}, "ground_state": {"method": "r²SCAN", "program": "dft", "energy_above_hull_meV_per_atom": 0, "magnetic_order": "none"}, "notes_on_the_results": {"notes": ["Another cut of this face gives 1.43 J/m²."]}, "run_times": {"this_property": ["The learned potential PET-OMat, first guess at the structure, which DFT may not use (12 atoms): 14 s on 4 vCPUs (AMD EPYC).", "The learned potential PET-OMat, screening and relaxations of candidate slabs, 3 runs (at most 112 atoms): from 43 s (1 face) to 2.9 min (13 faces) on 16 vCPUs, summing to 4.5 min.", "r²SCAN relaxation in a fixed cell, 4 runs (cell with vacuum, 5 steps): from 32 s (24 atoms, 45 k-points) to 81 s (48 atoms, 20 k-points) on 16 vCPUs (AMD EPYC), summing to 3.8 min.", "r²SCAN single point, 7 runs: from 19 s (12 atoms, 980 k-points) to 56 s (24 atoms, 112 k-points, cell with vacuum) on 16 vCPUs (AMD EPYC), summing to 3.7 min.", "Together these used 3.2 vCPU-hours.", "These runs were for 4 cuts of its faces together."]}}